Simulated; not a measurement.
{"formula": "Hf8C5N3", "space_group": "R-3m", "property": "shifts of the vibrations at Γ with pressure", "method": {"name": "harmonic modes at Γ, from force constants by perturbation theory in r²SCAN, in cells with 2% less and more volume, with the shape and atoms relaxed", "program": "The DFT code, with our own scripts for the modes and their slopes", "known_error": "In our only test on a metal, Sb, the slope was nearly twice the measured one, while in 14 insulators without moments, half of 62 measured slopes, all under 10 cm⁻¹ per GPa, were met within 0.4."}, "notes": ["A Grüneisen parameter is −d ln ν/d ln V, and a slope is that times the frequency over the bulk modulus, both at zero pressure and 0 K.", "In our tests, two codes' Grüneisen parameters differed by up to 0.15 for lines above 170 cm⁻¹, and mostly by up to 0.4 for those from 90 to 150, and none under 90 was compared. For a line near 90 cm⁻¹ that pressure softens fast, they were −5.9 and −4.4.", "In our tests on 20 non-magnetic metals in r²SCAN, 1.5 times the k-points along each axis changed the highest line's Grüneisen parameter by 3% or less in 18, and by 10 and 14% in the other two.", "The k-points can move a metal's low modes far: in our tests a denser mesh raised one by half in one metal, and made a large imaginary one real in another.", "The values leave out spin–orbit coupling."], "caution": "Some of these results are doubtful; see the notes after them.", "structure": {"cell": {"a": 6.505, "c": 15.935}, "sites": [["Hf", "6c", 0, 0, 0.2484], ["Hf", "18h", 0.166, 0.834, 0.084], ["C", "3a", 0, 0, 0], ["C", "3b", 0, 0, 0.5], ["C", "9d", 0.5, 0, 0.5], ["N", "9e", 0.5, 0, 0]], "relaxed_in": "r²SCAN", "starting_structure": "a guess, made by putting other elements into another crystal's structure, and relaxing or resizing it with learned potentials"}, "values": {"highest_mode_slope_cm-1_per_GPa": 3.2, "highest_mode_gruneisen_parameter": 1.19, "least_gruneisen_parameter_of_modes_from_50_cm-1": 1.19, "modes": [{"frequency_cm-1": 119, "symmetry": "A2g", "allowed_in": "neither Raman nor infrared", "gruneisen_parameter": 2.4, "slope_cm-1_per_GPa": 1.1, "kinetic_energy_and_motion": "Hf 100%"}, {"frequency_cm-1": 120, "symmetry": "Eg", "allowed_in": "Raman", "gruneisen_parameter": 2.4, "slope_cm-1_per_GPa": 1.1, "kinetic_energy_and_motion": "Hf 100%"}, {"frequency_cm-1": 122, "symmetry": "Eg", "allowed_in": "Raman", "gruneisen_parameter": 2.3, "slope_cm-1_per_GPa": 1.1, "kinetic_energy_and_motion": "Hf 100%"}, {"frequency_cm-1": 125, "symmetry": "A1g", "allowed_in": "Raman", "gruneisen_parameter": 2.2, "slope_cm-1_per_GPa": 1.1, "kinetic_energy_and_motion": "Hf 100%"}, {"frequency_cm-1": 134, "symmetry": "Eg", "allowed_in": "Raman", "gruneisen_parameter": 2.2, "slope_cm-1_per_GPa": 1.1, "kinetic_energy_and_motion": "Hf 100%"}, {"frequency_cm-1": 155, "symmetry": "Eu", "allowed_in": "infrared", "gruneisen_parameter": 1.5, "slope_cm-1_per_GPa": 0.9, "kinetic_energy_and_motion": "Hf 100%"}, {"frequency_cm-1": 156, "symmetry": "A1u", "allowed_in": "neither Raman nor infrared", "gruneisen_parameter": 1.5, "slope_cm-1_per_GPa": 0.9, "kinetic_energy_and_motion": "Hf 100%"}, {"frequency_cm-1": 157, "symmetry": "A2u", "allowed_in": "infrared", "gruneisen_parameter": 1.4, "slope_cm-1_per_GPa": 0.8, "kinetic_energy_and_motion": "Hf 100%"}, {"frequency_cm-1": 157, "symmetry": "Eu", "allowed_in": "infrared", "gruneisen_parameter": 1.5, "slope_cm-1_per_GPa": 0.9, "kinetic_energy_and_motion": "Hf 100%"}, {"frequency_cm-1": 187, "symmetry": "Eu", "allowed_in": "infrared", "gruneisen_parameter": 1.95, "slope_cm-1_per_GPa": 1.4, "kinetic_energy_and_motion": "Hf 100%"}, {"frequency_cm-1": 188, "symmetry": "A2u", "allowed_in": "infrared", "gruneisen_parameter": 1.93, "slope_cm-1_per_GPa": 1.4, "kinetic_energy_and_motion": "Hf 100%"}, {"frequency_cm-1": 236, "symmetry": "A1g", "allowed_in": "Raman", "gruneisen_parameter": 1.25, "slope_cm-1_per_GPa": 1.1, "kinetic_energy_and_motion": "Hf 100%"}, {"frequency_cm-1": 236, "symmetry": "Eg", "allowed_in": "Raman", "gruneisen_parameter": 1.27, "slope_cm-1_per_GPa": 1.2, "kinetic_energy_and_motion": "Hf 100%"}, {"frequency_cm-1": 238, "symmetry": "A1g", "allowed_in": "Raman", "gruneisen_parameter": 1.25, "slope_cm-1_per_GPa": 1.1, "kinetic_energy_and_motion": "Hf 100%"}, {"frequency_cm-1": 443, "symmetry": "Eu", "allowed_in": "infrared", "gruneisen_parameter": 2.15, "slope_cm-1_per_GPa": 3.7, "kinetic_energy_and_motion": "N 90%; stretches Hf–N"}, {"frequency_cm-1": 466, "symmetry": "A2u", "allowed_in": "infrared", "gruneisen_parameter": 1.97, "slope_cm-1_per_GPa": 3.5, "kinetic_energy_and_motion": "N 75%, C 20%; stretches Hf–N"}, {"frequency_cm-1": 472, "symmetry": "Eu", "allowed_in": "infrared", "gruneisen_parameter": 1.8, "slope_cm-1_per_GPa": 3.3, "kinetic_energy_and_motion": "N 92%; stretches Hf–N"}, {"frequency_cm-1": 475, "symmetry": "A1u", "allowed_in": "neither Raman nor infrared", "gruneisen_parameter": 1.81, "slope_cm-1_per_GPa": 3.3, "kinetic_energy_and_motion": "N 98%; stretches Hf–N"}, {"frequency_cm-1": 476, "symmetry": "A2u", "allowed_in": "infrared", "gruneisen_parameter": 1.75, "slope_cm-1_per_GPa": 3.2, "kinetic_energy_and_motion": "N 84%; stretches Hf–N"}, {"frequency_cm-1": 485, "symmetry": "Eu", "allowed_in": "infrared", "gruneisen_parameter": 1.75, "slope_cm-1_per_GPa": 3.3, "kinetic_energy_and_motion": "N 92%; stretches Hf–N"}, {"frequency_cm-1": 544, "symmetry": "Eu", "allowed_in": "infrared", "gruneisen_parameter": 1.47, "slope_cm-1_per_GPa": 3.1, "kinetic_energy_and_motion": "C 91%; stretches Hf–C"}, {"frequency_cm-1": 551, "symmetry": "A2u", "allowed_in": "infrared", "gruneisen_parameter": 1.42, "slope_cm-1_per_GPa": 3.0, "kinetic_energy_and_motion": "C 90%; stretches Hf–C"}, {"frequency_cm-1": 575, "symmetry": "Eu", "allowed_in": "infrared", "gruneisen_parameter": 1.42, "slope_cm-1_per_GPa": 3.2, "kinetic_energy_and_motion": "C 97%; stretches Hf–C"}, {"frequency_cm-1": 582, "symmetry": "A2u", "allowed_in": "infrared", "gruneisen_parameter": 1.4, "slope_cm-1_per_GPa": 3.1, "kinetic_energy_and_motion": "C 98%; stretches Hf–C"}, {"frequency_cm-1": 585, "symmetry": "A1u", "allowed_in": "neither Raman nor infrared", "gruneisen_parameter": 1.38, "slope_cm-1_per_GPa": 3.1, "kinetic_energy_and_motion": "C 97%; stretches Hf–C"}, {"frequency_cm-1": 585, "symmetry": "Eu", "allowed_in": "infrared", "gruneisen_parameter": 1.37, "slope_cm-1_per_GPa": 3.1, "kinetic_energy_and_motion": "C 98%; stretches Hf–C"}, {"frequency_cm-1": 593, "symmetry": "Eu", "allowed_in": "infrared", "gruneisen_parameter": 1.33, "slope_cm-1_per_GPa": 3.0, "kinetic_energy_and_motion": "C 99%; stretches Hf–C"}, {"frequency_cm-1": 673, "symmetry": "A2u", "allowed_in": "infrared", "gruneisen_parameter": 1.22, "slope_cm-1_per_GPa": 3.2, "kinetic_energy_and_motion": "C 83%, N 17%; stretches Hf–C"}, {"frequency_cm-1": 692, "symmetry": "Eu", "allowed_in": "infrared", "gruneisen_parameter": 1.19, "slope_cm-1_per_GPa": 3.2, "kinetic_energy_and_motion": "C 90%; stretches Hf–C"}, {"frequency_cm-1": 692, "symmetry": "A2u", "allowed_in": "infrared", "gruneisen_parameter": 1.19, "slope_cm-1_per_GPa": 3.2, "kinetic_energy_and_motion": "C 90%; stretches Hf–C"}], "bulk_modulus_GPa": 259, "percent_change_of_axes_for_1_percent_of_volume": {"a": 0.33, "c": 0.33}}, "ground_state": {"method": "r²SCAN", "program": "dft", "energy_above_hull_meV_per_atom": 5, "magnetic_order": "none"}, "notes_on_the_results": {"notes": ["If it's really a metal, free electrons largely hide the infrared lines.", "A separate calculation of its harmonic spectrum, by frozen waves, found no imaginary mode at its own wavevectors."]}, "run_times": {"this_property": ["r²SCAN relaxation in a fixed cell, 5 runs (16 atoms, 8×8×8 k-mesh): from 17 s (1 step) to 27 s (2 steps) on 16 vCPUs, summing to 1.9 min.", "r²SCAN DFPT Γ-point phonons with their ground state, 3 runs (16 atoms, 8×8×8 k-mesh): 85 min to 1.9 h each on 16 vCPUs (Intel Xeon), summing to 5.1 h.", "Together these used 82 vCPU-hours."]}}